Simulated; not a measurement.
{"formula": "Y", "space_group": "P6_3/mmc", "property": "sound speeds, the Debye temperature, and rough estimates of the thermal conductivity", "method": {"name": "Christoffel's equation for sound, starting from the crystal as relaxed in revTPSS", "program": "VASP 6.6.1", "run_in": "revTPSS", "by_quantity": ["Debye temperature, longitudinal speed of sound, transverse speed of sound: revTPSS, from the elastic constants"], "in_general": "The elastic constants, from strained cells in the ground state's own method, give the speeds and the Debye temperature. Cahill's model gives the conductivity of a glass, and Slack's formula a rough one for the crystal, with no scattering calculated and the anharmonicity guessed from Poisson's ratio. In our test on 51 measured crystals, with r²SCAN's elastic constants, Slack's was typically off by a factor of 2.6, either way. The ground state's own program gives the stresses. Our own scripts fit the elastic constants to them, and apply the published formulas."}, "values": {"longitudinal_sound_speed_of_a_polycrystal_in_km/s": 4.17, "shear_sound_speed_of_a_polycrystal_in_km/s": 2.47, "Debye_mean_of_the_sound_speeds_in_km/s": 2.74, "highest_sound_speed_in_any_direction_in_km/s": 4.29, "lowest_sound_speed_in_any_direction_in_km/s": 2.41, "acoustic_impedance_of_a_polycrystal_in_MRayl": 19.1, "Debye_temperature_from_the_elastic_constants_in_K": 256, "least_lattice_thermal_conductivity_at_300_K_by_Cahill's_model_in_W/(m_K)": 0.48, "lattice_thermal_conductivity_at_300_K_by_Slack's_formula_in_W/(m_K)": null}, "structure": {"cell": {"a": 3.634, "c": 5.646}, "sites": [["Y", "2c", "1/3", "2/3", 0.25]], "relaxed_in": "revTPSS", "starting_structure": "a measured one from the Crystallography Open Database"}, "notes_on_the_results": {"notes": ["Sound, from the elastic constants by VASP's revTPSS: in a polycrystal 4.17 km/s lengthwise and 2.47 in shear, from a bulk modulus of 42.3 GPa, a shear modulus of 28.0 GPa and a density of 4.57 g/cm³. Its acoustic impedance is 19.1 MRayl.", "The three waves' speeds in km/s are 4.20, 2.45 and 2.41 along a; 4.29, 2.41 and 2.41 along c. Over all directions they range from 2.41 to 4.29.", "Debye temperature: 256 K, from a mean speed of 2.74 km/s, which is over the single crystal's directions and weights the slowest waves most.", "Cahill's model gives 0.48 W/(m K) at 300 K for the conductivity that its lattice would have as a glass, which is roughly the least that it could have.", "In revTPSS it is a metal, whose electrons carry and scatter heat, so Slack's estimate is left out."]}, "run_times": {"this_calculation": ["The learned potential PET-OMat, finite-difference Hessian to precondition DFT's relaxation, 4 runs (2 atoms): 1 to 10 s each on 4 vCPUs (AMD EPYC), summing to 22 s.", "VASP, revTPSS relaxation in a fixed cell for the elastic constants, 2 runs (2 atoms, 7,935 k-points, 1 step): 2.2 min each on 16 vCPUs (AMD EPYC).", "VASP, revTPSS relaxation in a fixed cell for the elastic constants, 2 runs (2 atoms, 7,935 k-points, 3 steps): 10 to 12 min each on 32 vCPUs.", "Together these used 13 vCPU-hours."]}}